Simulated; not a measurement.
{"formula": "Sb3AsSe6", "space_group": "P2_1/m", "property": "point defect", "of": {"defect": "Se vacancy", "site": ["Se", "2e", 0.0347, 0.25, 0.8815]}, "method": {"name": "DD-RSH-CAM supercell at one k-point, with the atoms held where r²SCAN+rVV10 left them after a search in PBEsol, and corrected for its size", "program": "VASP 6.6.1, with our DFT code for the band gap and the permittivities, and pydefect 0.10.1 for the correction", "known_error": "Seven anion vacancies' levels were 0.2 eV from measured ones on average."}, "caution": "Some of these results are doubtful; see the notes after them.", "values": {"host_band_gap_eV": 0.32, "stable_charges": null, "transition_levels": [{"charges": "+2/0", "above_valence_band_eV": null, "below_conduction_band_eV": null}]}, "structure": {"cell": {"a": 11.885, "b": 3.915, "c": 12.497, "beta": 106.19}, "sites": [["Sb", "2e", 0.0604, 0.25, 0.3418], ["Sb", "2e", 0.4304, 0.25, 0.8607], ["Sb", "2e", 0.645, 0.25, 0.5652], ["As", "2e", 0.8254, 0.25, 0.0534], ["Se", "2e", 0.0347, 0.25, 0.8815], ["Se", "2e", 0.2438, 0.25, 0.2669], ["Se", "2e", 0.3849, 0.25, 0.0552], ["Se", "2e", 0.4249, 0.25, 0.604], ["Se", "2e", 0.7478, 0.25, 0.2128], ["Se", "2e", 0.8666, 0.25, 0.5075]], "relaxed_in": "r²SCAN+rVV10", "starting_structure": "a calculated one from the Alexandria database"}, "ground_state": {"method": "r²SCAN+rVV10", "program": "our DFT code", "energy_above_hull_meV_per_atom": 44, "magnetic_order": "none"}, "notes_on_the_results": {"notes": ["Those differ slightly, which adds to the error of any difference between the runs, and can by itself fail a check.", "Charges from +4 to 0 were calculated, in a supercell of 60 atoms whose images lie 11.7 Å apart. There, at one mean-value k-point, away from Γ, VASP relaxed 16 defect structures with PBEsol, and then, with r²SCAN+rVV10, the best at each charge that the defect held. A relaxation stops, often at its first step in the second functional, once it is predicted to gain under 4 meV more in the first or 8 meV in the second, and that gain is counted. One that runs out of steps may have up to 50 meV left. The size correction (after Kumagai and Oba) uses a static permittivity taken as 22 to 86 by axis. In our DFT code's perturbation theory with r²SCAN a polar vibration is too near zero in frequency to fix the permittivity, and that vibration is taken as real and very soft. That functional gives this crystal a direct gap of only 0.32 eV, so the permittivity is a rough one, from a coarse k-mesh that avoids the points of high symmetry. Of three sites it is on the one that is lowest at a charge of +2, by 0.13 and 0.66 eV in PBEsol. Its other charges were started only there, and on another site its levels may differ. Of the six sites that Se has, only three were calculated.", "VASP then ran DD-RSH-CAM on two of the defect's structures and on the perfect cell, with the atoms held. Those are the states that were stable in r²SCAN or might become so, and the hybrid hasn't tested any other charge. The valence-band top is the perfect cell's highest level, moved by r²SCAN's step from its k-point to the true top, and the gap of 0.3 eV is DD-RSH-CAM's by our DFT code. These values leave out spin–orbit coupling, which narrows the ground state's gap by 0.02 eV. DD-RSH-CAM's share of exact exchange falls from 100% at short range to 6% at long range, which is the inverse of the crystal's electronic permittivity, and is half way between at 0.4 Å.", "As the Fermi level rises through the gap, the defect's charge seems to go from +2 to 0. (+2/0) isn't settled: at a charge of +1, not every starting structure settled in the search for a distortion that traps its electron. Whatever that state's energy, the charges +2 and 0 cross 0.21 eV above the valence-band top and 0.11 eV below the conduction-band bottom. The charge of 0 may not be stable at all, since the state at a charge of +1 may lie lower. No negative state was found to be stable in the gap.", "Counting from the valence-band top, the study from r²SCAN+rVV10's energies, in HSE06's gap of 0.4 eV, has (+2/0) unsettled at 0.13 eV.", "At a charge of +2, its 2 nearest As (at first 2.55 Å away) move about 0.55 Å outwards. At a charge of 0, its 2 nearest As (at first 2.55 Å away) move about 0.15 Å inwards, and two As have formed a bond of 2.58 Å.", "No run was made at a negative charge, since the search stops where PBEsol shows no level of the defect's own for more electrons, so such a state isn't ruled out. Not every starting structure settled in the search for a distortion that traps an electron at a charge of +2, so a lower state at a charge of +1 may have been missed.", "The remaining notes are on the crystal's structure and ground state.", "The ground state's band edges weren't searched for again with spin–orbit coupling, so its gap with that may be too wide.", "In r²SCAN+rVV10, a gap as narrow as this crystal's is often half the real one, or less."]}, "run_times": {"this_property": ["Our DFT code, r²SCAN DFPT permittivity and Born charges with their ground state (20 atoms, 72 k-points, 120-point k-mesh for the density and further k-points of its own for the field's response): 5.4 min on 16 vCPUs (AMD EPYC).", "Our DFT code, RPA@r²SCAN dielectric matrix at one q-point with its ground state (20 atoms, 2 k-points, 2,329 empty bands, 100 eV screening cutoff): 1.7 min on 16 vCPUs (AMD EPYC).", "Our DFT code, DD-RSH-CAM single point (20 atoms, 36 k-points): 29 min on 32 vCPUs (AMD EPYC).", "Our DFT code, DD-RSH-CAM's screened stand-in single point with band energies, 3 runs (20 atoms, 36 k-points): from 69 min (bands at 2 k-points) to 3.2 h (bands at 9 k-points) on 32 vCPUs (AMD EPYC), summing to 7.5 h.", "Our DFT code, r²SCAN single point (20 atoms, 18 k-points): 20 s on 4 vCPUs (AMD EPYC).", "Our DFT code, r²SCAN single point (20 atoms, 72 k-points): 14 s on 16 vCPUs (AMD EPYC).", "Our DFT code, r²SCAN single point with band energies, 3 runs (20 atoms, 48 k-points): from 15 s (bands at 15 k-points) to 36 s (bands at 101 k-points) on 16 vCPUs (AMD EPYC), summing to 71 s.", "Our DFT code, r²SCAN single point with band energies (20 atoms, 32 k-points, bands at 4 k-points): 28 s on 4 vCPUs (AMD EPYC).", "Our DFT code, HSE06 single point with band energies, 3 runs (20 atoms, 36 k-points): from 62 min (bands at 2 k-points) to 2.8 h (bands at 10 k-points) on 32 vCPUs (AMD EPYC), summing to 6.3 h.", "Our DFT code, r²SCAN DFPT permittivity and Born charges with their ground state (20 atoms, 18 k-points): 9.6 min on 16 vCPUs (AMD EPYC).", "Our DFT code, r²SCAN DFPT Γ-point phonons with their ground state (20 atoms, 18 k-points): 53 min on 16 vCPUs (AMD EPYC).", "pydefect, finite-size charge corrections, 16 runs: 2 to 3 s each on 4 vCPUs, summing to 45 s.", "Its runs, timed or not, include those on the perfect crystal, and the semilocal search for the defect's structures."]}}